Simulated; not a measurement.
{"formula": "Rb2GeBr6", "space_group": "Fm-3m", "property": "electric field gradients and quadrupole couplings", "method": {"name": "r²SCAN+rVV10", "program": "dft", "known_error": "In our tests on 74 crystals, 83 quadrupole couplings of various elements lay typically 10% from the measured ones, and within 25% four times in five, though small ones can be far off."}, "notes": ["The gradients are for atoms at rest. Vzz is the tensor's principal value of largest size. A coupling is the size of eQVzz/h, for the isotope's tabulated quadrupole moment Q (Stone, IAEA, INDC(NDS)-0833, 2021)."], "caution": "The crystal's structure or ground state is in some doubt; see the notes after the results.", "values": {"sites": {"Rb": {"Vzz_1e21_V_per_m2": 0.0}, "Ge": {"Vzz_1e21_V_per_m2": 0.0}, "Br": {"Vzz_1e21_V_per_m2": 42.5, "asymmetry": 0.0, "Vzz_axis": "along ⟨100⟩ (towards a neighbouring Ge)", "isotope": "79Br", "quadrupole_coupling_size_MHz": 318, "highest_NQR_line_MHz": 159}}}, "structure": {"cell": {"a": 10.384}, "sites": [["Rb", "8c", 0.25, 0.25, 0.25], ["Ge", "4a", 0, 0, 0], ["Br", "24e", 0.2398, 0, 0]], "relaxed_in": "r²SCAN+rVV10", "starting_structure": "a calculated one from the Alexandria database"}, "ground_state": {"method": "r²SCAN+rVV10", "program": "dft", "energy_above_hull_meV_per_atom": 0, "magnetic_order": "none"}, "notes_on_the_results": {"notes": ["Among the atoms of Br, Vzz lies along 3 different directions.", "By Löwdin's projections, Br's p orbital along the axis of Vzz holds 1.52 electrons, and the two across it 1.94 each on average. These counts move charge from anions to cations, so they compare only between sites with like neighbours, and to about 0.03 electron. In our tests such counts followed large changes of a gradient, but not always those of about 10%.", "The remaining notes are on the crystal's structure and ground state.", "At its size, the gap in r²SCAN+rVV10 is typically 20 to 40% too narrow, by our tests, and can be under half the real one."]}, "run_times": {"this_property": ["r²SCAN+rVV10 single point with electric field gradients (9 atoms, 5×5×5 k-mesh): 13 s on 4 vCPUs (Intel Xeon).", "r²SCAN+rVV10 single point (9 atoms, 5×5×5 k-mesh): 13 s on 4 vCPUs (Intel Xeon).", "Together these used 1.7 vCPU-minutes."]}}